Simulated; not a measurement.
{"formula": "CrMoF5", "space_group": "P2_1/c", "property": "electric field gradients and quadrupole couplings", "method": {"name": "r²SCAN+U (U = 1 eV on Cr and 2.7 eV on Mo)", "program": "dft", "known_error": "In our tests on 74 crystals, none a known magnet or with a U, 83 quadrupole couplings lay typically 10% from the measured ones, but small ones can be far off, and in four salts with nearly degenerate d orbitals Fe's Mössbauer splittings were mostly 1.6 to 3 times too large."}, "notes": ["The gradients are for atoms at rest. Vzz is the tensor's principal value of largest size. A coupling is the size of eQVzz/h, for the isotope's tabulated quadrupole moment Q (Stone, IAEA, INDC(NDS)-0833, 2021). A site's number counts its element's sites in the structure's order.", "The gradients are those of the magnetic state, whose order, uneven filling of the orbitals or slight distortion can give a site a gradient or an asymmetry that the structure's symmetry forbids. Where it makes a site's atoms differ, the largest is given. An NQR line leaves out the hyperfine field of that order, which would split it.", "The remaining notes are on the crystal's structure and ground state.", "The gap in r²SCAN+U may be too narrow, but a U on Mo or W can also open a gap in a crystal that is really a metal.", "r²SCAN+U can choose the wrong magnetic order, or give one to a crystal that really has none."], "caution": "The crystal's structure or ground state is in some doubt; see the notes after the results.", "values": {"sites": {"Cr": {"Vzz_1e21_V_per_m2": -5.26, "asymmetry": 0.21, "Vzz_axis": "at 83° to its shortest bond (to F)", "isotope": "53Cr", "quadrupole_coupling_size_MHz": 19.1, "highest_NQR_line_MHz": 9.6}, "Mo": {"Vzz_1e21_V_per_m2": -4.71, "asymmetry": 0.35, "isotope": "95Mo", "quadrupole_coupling_size_MHz": 2.51, "highest_NQR_line_MHz": 0.736}, "F1": {"Vzz_1e21_V_per_m2": 10.9, "asymmetry": 0.28}, "F2": {"Vzz_1e21_V_per_m2": 12.3, "asymmetry": 0.06}, "F3": {"Vzz_1e21_V_per_m2": 9.34, "asymmetry": 0.52}, "F4": {"Vzz_1e21_V_per_m2": -9.31, "asymmetry": 0.34}, "F5": {"Vzz_1e21_V_per_m2": 10.9, "asymmetry": 0.27}}}, "structure": {"cell": {"a": 5.214, "b": 9.804, "c": 8.395, "beta": 106.19}, "sites": [["Cr", "4e", 0.1007, 0.2262, 0.3751], ["Mo", "4e", 0.4827, 0.0153, 0.8003], ["F", "4e", 0.1473, 0.6001, 0.2678], ["F", "4e", 0.1872, 0.6398, 0.6427], ["F", "4e", 0.2541, 0.1566, 0.6516], ["F", "4e", 0.353, 0.1178, 0.9892], ["F", "4e", 0.4001, 0.1011, 0.3684]], "relaxed_in": "r²SCAN+U (U = 1 eV on Cr and 2.7 eV on Mo)", "starting_structure": "a calculated one from the Alexandria database"}, "ground_state": {"method": "r²SCAN+U", "program": "dft", "energy_above_hull_meV_per_atom": 138, "magnetic_order": "antiferromagnetic"}, "notes_on_the_results": {"notes": ["By Löwdin's projections, Cr's d orbitals hold 4.36 electrons, and dxy + dx²−y² − (dxz + dyz)/2 − dz² is −0.69, with z along the axis of Vzz. These counts move charge from anions to cations, so they compare only between sites with like neighbours, and to about 0.03 electron. A positive imbalance makes Vzz more positive, but uneven p orbitals, which aren't counted, often outweigh it.", "The remaining notes are on the crystal's structure and ground state.", "The lowest calculated mixture of competing phases rests on the fitted energy of Mo, with which that metal's compounds are usually off by 0.1 eV for each of its atoms, and seldom by over 0.3. Alloys and other metal-rich compounds of Mo are left out in r²SCAN+U, and one of them might lower the mixture.", "The electrons with a U may settle in several states, and this is the lowest that a search found in this cell.", "A U works against bonds between atoms of Mo or W, and favours moments in their place. In this crystal, atoms of Mo or W have moments, and their polyhedra share edges or faces. Not all such neighbours really bond. But if these do, their moments, their couplings and the gap may be false, and a form with shorter bonds may be more stable."]}, "run_times": {"this_property": ["r²SCAN+U single point with electric field gradients (56 atoms, 54 k-points, spin-polarised): 68 s on 16 vCPUs (AMD EPYC).", "r²SCAN+U single point (56 atoms, 54 k-points, spin-polarised): 1.8 min on 16 vCPUs (AMD EPYC).", "Together these used 47 vCPU-minutes."]}}